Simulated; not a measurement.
{"formula": "CaYCuAu", "space_group": "Amm2", "property": "relaxed structure and formation energy", "method": {"name": "r²SCAN", "program": "our DFT code", "known_error": "On alloys and other crystals with few anions or none in our tests, it missed measured formation enthalpies by 0.05 eV per atom and volumes by 1.5% on average. Its competing phases and elements may have used any of our builds. Put on one zero, their energies agreed within 0.13 meV per atom in nine of ten, but about one magnetic run in fifty ended in another state."}, "notes": ["A learned potential took the relaxation's first steps, and DFT finished it. No distortion of lower symmetry was looked for, except any that an order of spins or orbitals brings, so the crystal may be unstable against one.", "The values with spin–orbit coupling rest on a further run, with no atom moved. All the others leave it out. In our tests on six compounds, our DFT code and VASP differed by 0.01 eV per atom on average in the coupling's effect on the formation energy.", "The hull is built from a list of measured and predicted phases of these elements, in the same method. Most of those were relaxed by a learned potential and then loosely by DFT, which in a few left the potential's cell as it was.", "In our tests the cohesive energies of 22 transition metals missed by 0.4 eV per atom on average, and a compound carries its elements' errors in proportion.", "The states at the Fermi level are averaged over about 0.1 eV.", "The formation energy is relative to fcc Ca, hcp Y (ferromagnetic in r²SCAN, unlike the real metal; the moments lower that metal by about 40 meV per Y atom), fcc Cu and fcc Au.", "Our list of phases has no other structure of this formula, so none was compared."], "structure": {"cell": {"a": 4.456, "b": 3.909, "c": 10.737}, "sites": [["Ca", "2a", 0, 0, 0], ["Y", "2b", 0.5, 0, 0.2811], ["Cu", "2a", 0, 0, 0.7192], ["Au", "2b", 0.5, 0, 0.5699]], "relaxed_in": "r²SCAN", "before_relaxation": {"source": "a calculated one from the Alexandria database", "space_group": "Amm2", "cell": {"a": 4.529, "b": 3.9, "c": 10.801}, "sites": [["Ca", "2a", 0, 0, 0], ["Y", "2b", 0.5, 0, 0.281], ["Cu", "2a", 0, 0, 0.7212], ["Au", "2b", 0.5, 0, 0.5684]]}}, "values": {"formation_energy_eV_per_atom": -0.516, "energy_above_hull_meV_per_atom": 58, "cohesive_energy_eV_per_atom": 3.9, "band_gap_eV": 0.0, "states_at_fermi_level_per_eV_per_atom": 0.62, "unenhanced_sommerfeld_coefficient_mJ_per_K2_per_mol_of_atoms": 1.46, "density_g_per_cm3": 6.92, "volume_Å3_per_atom": 23.38, "magnetic_order": "none", "formation_energy_with_spin_orbit_eV_per_atom": -0.531, "band_gap_with_spin_orbit_eV": 0.0, "states_at_fermi_level_with_spin_orbit_per_eV_per_atom": 0.66, "dimensions_of_bonding": 3, "is_polar": true, "nearest_neighbours_Å": {"Cu–Au": 2.74, "Y–Au": 2.99, "Ca–Cu": 3.01}, "neighbours": {"Ca": "3 Cu (1 at 3.01 and 2 at 3.06 Å), 4 Au at 3.06 Å and 6 Y (2 at 3.75 and 4 at 3.78 Å)", "Y": "3 Au (2 at 2.99 and 1 at 3.10 Å), 4 Cu at 3.04 Å and 6 Ca (2 at 3.75 and 4 at 3.78 Å)", "Cu": "2 Au at 2.74 Å, 3 Ca (1 at 3.01 and 2 at 3.06 Å) and 4 Y at 3.04 Å", "Au": "2 Cu at 2.74 Å, 3 Y (2 at 2.99 and 1 at 3.10 Å) and 4 Ca at 3.06 Å"}, "shortest_distances_of_other_pairs_Å": {"Ca–Ca": 3.91, "Y–Y": 3.91, "Cu–Cu": 3.91, "Au–Au": 3.91}, "lowest_mixture_of_other_formulas": [{"formula": "YCu2", "space_group": "Imma", "share_of_atoms": 0.375, "formation_energy_eV_per_atom": -0.244, "structure_is_from": "the Materials Project"}, {"formula": "YAu", "space_group": "Cmcm", "share_of_atoms": 0.25, "formation_energy_eV_per_atom": -0.957, "structure_is_from": "the Materials Project"}, {"formula": "Ca5Au3", "space_group": "I4/mcm", "share_of_atoms": 0.2, "formation_energy_eV_per_atom": -0.71, "structure_is_from": "the Materials Project"}, {"formula": "Ca5Au2", "space_group": "C2/c", "share_of_atoms": 0.175, "formation_energy_eV_per_atom": -0.573, "structure_is_from": "the Materials Project"}], "energy_above_that_mixture_meV_per_atom": 58}, "notes_on_the_results": {"notes": ["No lower state came from starting with parallel or opposed spins."]}, "run_times": {"relaxation_and_ground_state": ["The learned potential PET-MAD, first guess at the structure, which DFT may not use (4 atoms): 13 s on 4 vCPUs (AMD EPYC).", "Our DFT code, r²SCAN single point, 10 runs: from 9 s (4 atoms, 384 k-points, light settings) to 41 s (8 atoms, 192 k-points, spin-polarised, light settings) on 4 vCPUs (AMD EPYC), summing to 3.6 min.", "Our DFT code, r²SCAN relaxation (4 atoms, 420 k-points, 7 steps): 25 s on 4 vCPUs (AMD EPYC).", "Our DFT code, r²SCAN relaxation (4 atoms, 2,352 k-points, 5 steps): 28 s on 16 vCPUs (AMD EPYC).", "Our DFT code, r²SCAN single point with band energies (4 atoms, 480 k-points, bands at 369 k-points): 22 s on 4 vCPUs (AMD EPYC).", "Our DFT code, r²SCAN single point with density of states (4 atoms, 1,755 k-points): 35 s on 4 vCPUs (AMD EPYC).", "Our DFT code, r²SCAN+SOC single point with density of states (4 atoms, 1,755 k-points): 36 s on 16 vCPUs (AMD EPYC).", "Together these used 38 vCPU-minutes."]}}